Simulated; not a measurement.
{"guest": "W", "face": "CsCl-type RuSi(110)", "about": "W in place of Ru, from the face inwards. That bears on whether it gathers at the face of a growing film of RuSi, or is buried in it. The face was cut from the crystal with a = 2.93 Å, with Ru and Si outermost.", "method": "Plane-wave PAW DFT in VASP 6.6.1, with its usual datasets at 450 eV. rev-vdW-DF2 made the structures, from the proposals of the learned potential PET-MAD. RPBE, BEEF-vdW and r²SCAN+rVV10 are single points on those, with all lengths scaled to each one's own lattice. The face is an ideal one, in a small cell with no other defect, and energies are electronic unless they say otherwise. The slab is Ru36Si36, 10.4 Å thick with its lowest 24 atoms held, in a cell of 0.73 nm² by 23.9 Å. Its k-mesh is 3×3 for structures and 4×4 shifted for energies, which are extrapolated from a Gaussian smearing of 0.2 eV, and have a dipole correction. The slab's runs have no spin, and each state was tested for a magnet from one start in rev-vdW-DF2. Against rev-vdW-DF2's, lengths are +0.6% in RPBE, +0.3% in BEEF-vdW, -0.6% in r²SCAN+rVV10. The guest is counted from solid W, and the atom that it replaces from solid Ru, which needn't be in equilibrium with this compound.", "search": "One Ru atom was replaced in each of 3 of its planes. At each site, PET-MAD relaxed 32 starts up to 1.5 Å off the site, and DFT the lowest one or two that stayed within 2.4 Å of it and left the other atoms on theirs. Any structure in which whole planes of the film had slid was set aside, even if lower, since these values are for the unfaulted film. The guest may be lower between the atoms, on top of the face, or where a neighbour has filled the site, none of which is sought here, and nor is any barrier.", "known_errors": ["Our check against measurements, mostly quoted ones, had only lone atoms in pure metals, with no halogen and only two on a lattice site. It added the interstitials' zero-point energies. For the deepest H's energy against the enthalpy of solution in the bulk, in 14 cases (H), rev-vdW-DF2 was off by a mean 0.11 eV (24% of their mean size), and by 21% in the changes between them, which met our mark. The first figure is 42% in RPBE, 52% in BEEF-vdW and 23% in r²SCAN+rVV10. For the face's state against the deepest, beside the enthalpy of segregation, in 15 cases (C, S, Si and H), rev-vdW-DF2 was off by a mean 0.29 eV (23% of their mean size), and by 56% in the changes between them, which missed our mark. The first figure is 25% in RPBE, 25% in BEEF-vdW and 30% in r²SCAN+rVV10. Those on a lattice site were off by 0.70 eV (50%) and 0.75 eV (79%), against measurements that we had marked beforehand as weak.", "In random samples, the differences between a case's states and tops moved by a mean 0.01 eV (1% of their mean size) and at most 0.10 eV, in 174 cases, with two more k-points each way in rev-vdW-DF2. Lone atoms' formation energies then moved by a mean 0.01 eV (1% of their mean size) and at most 0.14 eV, in 171 cases. The Bader charges' grid wasn't tested.", "Our DFT code, a second code with its own datasets, differed on the energies between states and tops by a mean 0.02 eV (1% of their mean size) and at most 0.14 eV, in 122 cases, and in r²SCAN+rVV10 by a mean 0.02 eV (1% of their mean size) and at most 0.15 eV, in 122 cases. It didn't repeat the formation energies.", "On lattice sites, a larger slab moved those differences in rev-vdW-DF2 by a mean 0.11 eV (13% of their mean size) and at most 0.53 eV, in 18 cases, and the formation energies by a mean 0.09 eV (5% of their mean size) and at most 0.59 eV, in 20 cases.", "Between the atoms, a larger slab moved those differences in rev-vdW-DF2 by a mean 0.08 eV (4% of their mean size) and at most 0.37 eV, in 9 cases, and the formation energies by a mean 0.05 eV (4% of their mean size) and at most 0.20 eV, in 9 cases.", "With three times the starts, on the same potential, 1 of 119 states and 1 of 15 tops were new or over 0.05 eV lower."], "sites": [{"site_under_the_outermost_atoms_Å": 0.2, "the_guest_lies": "in the site", "formation_energy_eV": {"rev-vdW-DF2": 1.63, "RPBE": 1.68, "BEEF-vdW": 1.72, "r²SCAN+rVV10": 1.84, "range": "0.21 eV, 12% of their mean size", "signs": "agree"}, "energy_over_that_at_4.2_Å_eV": {"rev-vdW-DF2": -0.15, "RPBE": -0.12, "BEEF-vdW": -0.07, "r²SCAN+rVV10": -0.18, "range": "0.11 eV, 85% of their mean size", "signs": "agree"}, "in_rev-vdW-DF2": {"move_off_the_site_Å": 0.14, "height_over_the_clean_face's_outermost_atoms_Å": -0.03, "nearest_neighbours_Å": {"Si": [2.57, 2.57, 2.57, 2.57, 2.59, 2.59], "Ru": [2.92, 2.92, 2.98, 2.98]}, "bader_charge_e": 0.24, "largest_move_of_a_film_atom_Å": 0.07, "it_and_its_neighbours_Å": "W 0.00 0.00 -0.03; Si 0.49 -1.39 -2.13; Si -0.49 1.39 -2.13; Si 2.48 -0.67 0.04; Si -2.48 0.67 0.04; Si -1.51 -2.10 0.05; Si 1.51 2.10 0.05; Ru 0.96 -2.75 -0.17; Ru -0.96 2.75 -0.17; Ru 1.93 0.68 -2.20; Ru -1.93 -0.68 -2.19"}}, {"site_under_the_outermost_atoms_Å": 2.2, "the_guest_lies": "in the site", "formation_energy_eV": {"rev-vdW-DF2": 2.1, "RPBE": 2.1, "BEEF-vdW": 2.12, "r²SCAN+rVV10": 2.37, "range": "0.27 eV, 12% of their mean size", "signs": "agree"}, "energy_over_that_at_4.2_Å_eV": {"rev-vdW-DF2": 0.33, "RPBE": 0.31, "BEEF-vdW": 0.32, "r²SCAN+rVV10": 0.35, "range": "0.04 eV, 12% of their mean size", "signs": "agree"}, "in_rev-vdW-DF2": {"move_off_the_site_Å": 0.01, "height_over_the_clean_face's_outermost_atoms_Å": -2.21, "nearest_neighbours_Å": {"Si": [2.5, 2.5, 2.56, 2.56, 2.56, 2.57, 2.67, 2.67], "Ru": [2.95, 2.95, 2.95, 2.95, 2.97, 2.97]}, "bader_charge_e": 0.02, "largest_move_of_a_film_atom_Å": 0.07, "it_and_its_neighbours_Å": "W 0.00 0.00 -2.21; Si -0.49 1.40 -4.23; Si 0.49 -1.40 -4.23; Si -2.46 0.69 -2.08; Si 2.46 -0.69 -2.08; Si 1.49 2.09 -2.08; Si -1.49 -2.09 -2.08; Si -0.48 1.36 0.03; Si 0.48 -1.36 0.03; Ru -0.98 2.78 -2.18; Ru 0.98 -2.78 -2.18; Ru -2.00 -0.71 -4.27; Ru 2.00 0.71 -4.27; Ru 1.99 0.71 -0.12; Ru -1.99 -0.71 -0.12"}}, {"site_under_the_outermost_atoms_Å": 4.2, "the_guest_lies": "in the site", "formation_energy_eV": {"rev-vdW-DF2": 1.77, "RPBE": 1.79, "BEEF-vdW": 1.79, "r²SCAN+rVV10": 2.02, "range": "0.25 eV, 14% of their mean size", "signs": "agree"}, "in_rev-vdW-DF2": {"move_off_the_site_Å": 0.09, "height_over_the_clean_face's_outermost_atoms_Å": -4.15, "nearest_neighbours_Å": {"Si": [2.55, 2.55, 2.55, 2.55, 2.55, 2.55, 2.59, 2.59], "Ru": [2.96, 2.96, 2.96, 2.96, 3.02, 3.02]}, "bader_charge_e": 0.03, "largest_move_of_a_film_atom_Å": 0.12, "it_and_its_neighbours_Å": "W 0.00 0.00 -4.15; Si -2.45 0.69 -4.20; Si 2.45 -0.69 -4.20; Si -0.49 1.38 -2.06; Si 0.49 -1.38 -2.06; Si 1.48 2.08 -4.20; Si -1.48 -2.08 -4.20; Si 0.49 -1.38 -6.29; Si -0.49 1.38 -6.29; Ru 2.03 0.71 -2.13; Ru -2.03 -0.72 -2.13; Ru -0.98 2.79 -4.24; Ru 0.98 -2.79 -4.24; Ru -1.97 -0.70 -6.33; Ru 1.97 0.70 -6.33"}}], "run_times": ["a search with the learned potential PET-MAD, 4 runs (72 atoms): 36 to 60 s each on 16 vCPUs (AMD EPYC, Intel Xeon).", "rev-vdW-DF2 single point on a slab in our DFT code, 4 runs (72 atoms): 68 to 289 s each on 16 vCPUs (Intel Xeon).", "r²SCAN+rVV10 single point on a slab in our DFT code, 4 runs (72 atoms): 176 to 1,222 s each on 16 vCPUs (Intel Xeon)."]}